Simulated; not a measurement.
{"film": "CoSi2", "face": "CoSi₂(110)", "precursor": "CoH(PF3)4", "co_reactants": ["SiH4", "H2"], "about": "A calculated cycle of thermal atomic layer deposition (ALD), in growth on one face of the film itself, so it says nothing of nucleation on another material. Its values are calculated, and use a measurement only where they say so. The precursor and the process may never have been tried, and volatility wasn't calculated. * marks an adsorbed species, (g) a gas and (s) a solid. Formulas show which atoms are joined, and no multiple bonds.", "caveat": "In rev-vdW-DF2's tests of this slab with Cl, CO and an adatom, a finer k-mesh than the energies' moved an energy of adsorption by up to 0.03 eV (1.8%), a wider cell (where the site was the same) by 0.02 eV (1.3%), and more held layers by 0.03 eV (1.8%), where the percentages are of those energies' mean size.", "series": ["Thermal ALD on CoSi₂(110) with SiH4 and then H2, in which the metal's precursor changes", "Thermal ALD on CoSi₂(110) from CoH(PF3)4, in which the co-reactant changes", "Thermal ALD from CoH(PF3)4 and SiH4 and then H2, in which the film or its face changes"], "conditions": "CoH(PF3)4 at 10 Pa for 2 s, then SiH4 at 100 Pa for 10 s, then H2 at 100 Pa for 10 s, each followed by 5 s in vacuum.", "method": {"slab": "The slab was cut from the crystal at rev-vdW-DF2's lattice (a = 5.349 Å), and is 7.6 Å thick, with its lowest 60% of atoms held and Co and Si outermost. In rev-vdW-DF2 its surface energy is 16% above that of the lowest face that was tried, (111), at chemical potentials midway between those of the film's equilibria with its two neighbouring solids.", "dft": "Plane-wave PAW DFT in our DFT code. Each adsorbed fragment and each step was calculated alone on a slab about 11 to 14 Å wide. Learned potentials proposed poses and paths, and rev-vdW-DF2 gave the structures and the adsorbates' harmonic vibrations. r²SCAN+rVV10, optB88-vdW and RPBE are single points on those. optB88-vdW is close kin to rev-vdW-DF2, so their agreement shows little. RPBE has no dispersion, and can leave a molecule unbound on those structures, which acts as a false barrier to its landing, so its kinetics means little for bulky precursors.", "network": "The steps were listed by rule: the loss of each ligand, the scissions of small fragments, chosen transfers of H and of ligands, and the ways to volatile products. A step outside that list may be faster. A metal complex or silane that any of our cycles doses is taken only in the pose in which it lands, even where a step makes it on the face. Some have a form that is lower by 0.2 to about 2 eV, so such a step can be far too slow.", "rates": "Harmonic transition-state theory, on the adsorbates' own modes less a saddle's lowest, with those under 50 cm⁻¹ raised to that, and ideal gases with their full entropy. There's no tunnelling, and equivalent paths count once. Diffusion and a molecule's landing in its adsorbed state are assumed to have no barrier. An atom joins or leaves a solid, with no barrier, as a bare adatom. On a flat face a lone one usually lies well above the solid, so the last ligand may leave more easily at a real step or island. A metal atom can also do so with one of the face's O, as at a kink, and in a further run with one halogen. Either can give etching, which may or may not be real. Where DFT's layers of a compound film's own elements, or of Al or Zn, gather into islands, atoms also pass straight between those and the solids, which can speed etching as well as growth, though a step's values are a lone adatom's. Other atoms first have to leave theirs.", "simulation": "Our own mean-field rate equations, with 15 sites a nm² and nothing fitted to measurements, ran from the clean face for up to 100 cycles. Residues can go on building up for thousands, so even a growth that isn't marked as still changing may later fall, or stop. By-products never return, one with a metal, Si or B but no C or H leaves no faster than its vapour pressure in that functional allows (where it isn't also a reactant, and the calculated solids and 100 Pa of O2 can make it up; RPBE's is often many powers of ten above the others', and can give false etching), and the face keeps its structure. In a cycle, residues stay on top and block the face, and a solid that their chemical potentials favour is only noted. The precursor was also run by itself, on the steps that all its cycles on this face share, and once more with its metal's carbides, nitrides, oxides and phosphides free to grow and one atomic layer of the film within reach. Any carbon of its own can also become graphite, with no barrier, in a third such run, and in no other. In those three its own O, and its N except on a nitride, are crowded as its other fragments are. No other solid has a surface of its own, so the model can miss the growth of an oxide that ends a real window. The cycles ended sooner only where they repeated exactly, or were very slow to integrate. Any others are marked as still changing if their deposit varied by over 5% plus 0.005 atoms a nm² in the last 30, unless they swing. A swing's mean can depend on the time steps. The metal and each calculated compound of the film's two elements can grow, with no barrier to nucleation or to mixing, though a bare metal atom reaches a compound only through its pure solid, and one atomic layer of the earlier film can react in each cycle, or in the whole of a reactant's run by itself. Many windows rest on that depth. Si or B that nothing takes up stays adsorbed, so its dose limits itself by assumption. Bare foreign adatoms that are under 1e-20 a site name no solid, unless the face also holds islands of them, or bare carbon chains.", "crowding": "A fragment's binding weakens as in DFT's layers of it, or of one with the same two or more atoms other than H, and steeply beyond the densest, which a small cell can make too sharp for a large ligand. Any other, and NH3, is raised by the layer's spreading pressure times its van der Waals footprint, and if it's volatile by at most its binding. Any attraction in DFT's layers is left out, unless single atoms gather into islands. A gas with a calculated vapour pressure counts as volatile above 1e-4 Pa, a sharp switch that can itself start or stop the growth. Only this cycle's own layers lend their curves, so another cycle on this face may crowd the same fragment differently. A molecule that may lie on top of the layer takes almost no room, so one that evaporates slowly can pile up past a layer. A metal complex's saddle is raised as its reactants are, and any other by the mean of its two sides. There are no hydrogen bonds between unlike species, so NH3 and H2O are hindered too much. In 5678 of our rev-vdW-DF2 calculations of a fragment or a saddle in a layer of another, made after this rule was chosen, the mean rise was 0.52 eV, and 0.80 eV by this rule, whose mean error was 0.50 eV (77% of the rises' mean size). 40% of those layers were of O, CO, Cl or F, and 75% on pure metals. A full layer can jam, since a step's products need their whole size in it, which can give a false lack of growth. Growth can be very sensitive to those sizes: making one residue 7% smaller cut one cycle's a hundredfold, and giving fragments that differ only in H their own sizes, in place of one, moved some onsets by over 200 K, in several functionals alike. The model also assumes that H crowds only H, that bare metal atoms crowd only each other, that a co-reactant's own O, N, halogen, Si, B, Al or Zn species crowd only each other (but for O beside a halide or oxide precursor), and that all the rest crowd each other. In DFT's layers those groups do crowd each other. The assumption stands in for a real layer's defects and for reactions on top of it, so the groups' amounts can add up to more than a real face holds. One further run has a single group."}, "checks_against_measurements": ["This model missed our pass mark against published processes (70% of each outcome right, and temperatures within 50 K, better than guessing their median and 75% in order). So did an earlier version, whose cases guided its changes. It ran at its own doses, on flat faces, and is fitted to no case, but wasn't built blind to any. Growth counted, self-limited or not, at any temperature that the paper tried, unless one foreign solid stayed favoured. The figures are rev-vdW-DF2's. Its new cases are too few for a pass. Of 6 processes that grew the metal, it grew it in 3, but all of those are just old cases with one more dose. In 6 that grew an oxide or a nitride, it grew no metal, but nothing else either. For 7 precursors, its temperatures of decomposition were a mean 219 K from the published ones (42% of the absolute temperature; +162 K with its sign), or 120 K (23%; +40 K) if their carbon can become graphite, against 85 K for guessing their median. Many of the published ones are only upper bounds, and one is disputed. On the old cases, which are no test of the changes, it grew the metal in 19 of the 24 that did (RPBE in 4, and rev-vdW-DF2 in 2 if every adsorbate crowds every other), and wrongly in 3 of the 11 that didn't. It was off by 78 K (16%; +58 K) in 18 lowest reported temperatures of growth, against 47 K for guessing, and by 267 K (50%; +255 K) in 8 of decomposition, or 126 K (24%; +37 K) with graphite, against 86 K. Temperatures outside 50 to 650 °C count as those ends, and without graphite 9 of the 15 precursors didn't decompose below 650 °C. Most of the processes that grew the metal burn the ligands of Ru, Rh or Ir, and none confirms the model's growth from a chloride, or of a silicide or an aluminide.", "The model also missed our pass mark on published processes for Co, Cu, Ni, Pt, W and four nitrides, with no silicide or aluminide among them. They were listed beforehand, but the model was then changed after runs on closely related cycles, and a few weren't calculated. In rev-vdW-DF2 it grew the metal in 13 of 15 that did (7 if every adsorbate crowds every other, and 4 in RPBE), though two of those were only a Cu precursor's own decomposition. The count stayed at 13 until more of nitrogen's steps were added, which made it 14, but that came after these results had been seen, so the gain is no test. It grew the metal in just 2 of 12 more that had been set aside as poorer tests. It grew a conducting nitride in 2 of 10 that did, and only from 450 °C. Of 28 that gave an oxide, another nitride or nothing, it wrongly grew the conductor in 11 (4 with that crowding), and nothing in 14. With O₂ or O₃ as the only co-reactant, all 12 processes of Co, Cu, Ni and W really gave oxides, but it gave the metal in 7. It was off by a mean 122 K (23% of the absolute temperature; +89 K with its sign) in 11 lowest reported temperatures of growth, most of all on the nitrides, against 79 K for guessing their median. In 11 temperatures of decomposition, many only bounds and none on Cu or Ni, it was off by 264 K (51%; +264 K), or 135 K (26%; +84 K) with graphite, against 66 K. Those figures count as 650 °C the 2 that didn't grow below that, and the 7 that didn't decompose (1 with graphite).", "Against the tabulated enthalpies of 26 whole reactions of 12 precursors (halides, carbonyls and RuO₄), for each molecule of precursor, the mean absolute error was 1.57 eV (47% of the mean size) in rev-vdW-DF2, 1.59 (47%) in r²SCAN+rVV10, 1.94 (57%) in optB88-vdW and 1.76 (52%) in RPBE. Every one was too far uphill in every method, so the methods' spread doesn't show this error. VASP repeated three of them in all but RPBE, and was a further 0.05 to 0.36 eV uphill (2% to 13% of the error). In rev-vdW-DF2, 93 differences between them of over 0.3 eV (5.1 on average) were 15% off, and 95% had the right sign. So rev-vdW-DF2 missed our pass mark (0.5 eV and 15%). For 3 that burn two precursors' ligands, the mean absolute error was 5.53 eV (8.9% of the mean size) in rev-vdW-DF2, 4.46 (7.1%) in r²SCAN+rVV10, 5.67 (9.1%) in optB88-vdW and 4.88 (7.8%) in RPBE. So rev-vdW-DF2 missed our pass mark (the same).", "Against 15 barriers of small molecules on Ru, Rh, Ir and NiAl, derived from measurements (three are those of functionals that match molecular beams, one of them RPBE), the mean absolute error was 0.41 eV (46% of the mean size) in rev-vdW-DF2, 0.50 (55%) in r²SCAN+rVV10, 0.35 (39%) in optB88-vdW and 0.16 (18%) in RPBE. On average rev-vdW-DF2 put the 7 from the gas 0.56 eV (77%) too low, the 5 splittings on the surface 0.29 eV (31%) too low and the 3 recombinations 0.28 eV (22%) too high. In rev-vdW-DF2, 29 differences between them of over 0.2 eV (0.87 on average) were 58% off, and 86% had the right sign. So rev-vdW-DF2 missed our pass mark (0.2 eV and 25%, with differences under 50% off and 85% right in sign). RPBE met it. Trends between faces are barely tested. No measured case had a halogen, a precursor or a large ligand, or was on Mo or a silicide.", "Against 9 binding energies of H, O and small molecules on Ru, Rh and Ir, derived from measurements, the mean absolute error was 0.33 eV (29% of the mean size) in rev-vdW-DF2, 0.49 (43%) in r²SCAN+rVV10, 0.33 (29%) in optB88-vdW and 0.29 (25%) in RPBE. In rev-vdW-DF2, all of them were too strong. RPBE's error is mostly that of NH₃ and two alkanes, which it binds too weakly or not at all. In rev-vdW-DF2, 7 differences between them of over 0.2 eV (0.61 on average) were 25% off, and 100% had the right sign. So rev-vdW-DF2 missed our pass mark (0.2 eV and 25%, with differences under 50% off and 85% right in sign). Trends between faces are barely tested. No measured case had a halogen, a precursor or a large ligand, or was on Mo or a compound."], "this_network": {"fragments": 37, "steps": {"with a saddle": 39, "with an estimated top": 2, "dropped, since a fragment of theirs falls apart by itself": 4}, "layers": 9}, "how_steps_are_given": "Each functional's list is the reaction energy and the barrier (electronic, in eV), and log10 of the rate constant per second at 200, 300 and 400 °C. All are for the bare face, and count from reactants that lie apart, so crowding changes them. A rate is the constant times each reactant's coverage, and a landing's is for one site at its dose's pressure. The bonds and the prefactor are rev-vdW-DF2's, and the prefactor goes with the electronic barrier at 300 °C. The lists of fastest steps rank only scissions, chosen transfers and desorption, and not additions or most other reverse steps, which may be faster.", "cycle": {"simulation": "rev-vdW-DF2's at 400 °C", "outcome": "no growth of CoSi2", "route": "A closed route for one unit of film, which doesn't run at any useful rate. It's pieced together from the commonest steps in any of that simulation's cycles, with a preference for taking up a co-reactant and for ordinary by-products. On balance this route takes up no H2.", "net": {"reaction": "CoH(PF3)4(g) + 2 SiH4(g) → CoSi2(s) + 4 PF3(g) + 9/2 H2(g)", "electronic energy, and free energy at 200, 300 and 400 °C with each gas at 1 bar, in eV": {"rev-vdW-DF2": [0.3, -3.64, -4.38, -5.11], "r²SCAN+rVV10": [1.22, -2.72, -3.45, -4.19], "optB88-vdW": [0.57, -3.37, -4.1, -4.84], "RPBE": [0.18, -3.76, -4.49, -5.23]}, "agreement": "The functionals agree on the sign at 300 °C, where they differ by up to 1.04 eV, or 25% of its mean size.", "by_other_methods": {"about": "Enthalpy at 298 K, partly from measurement. The gases and the solid's free atoms are in each method, in Gaussians, with rev-vdW-DF2's vibrations. The atoms condense by their elements' measured enthalpies of sublimation (CRC Handbook, 2000), and a compound forms from its elements in rev-vdW-DF2. It has no spin–orbit coupling, whose lowering of a heavy atom would put deposition further downhill. No rate or simulation uses it. Against the tabulated enthalpies of 12 reductions of gaseous halides and oxides by H₂, the mean absolute error was 0.46 eV (20% of the mean size) in ωB97M-V, 0.55 (23%) in ωB97M(2) and 0.35 (15%) in CCSD(T). So ωB97M-V missed our pass mark (0.5 eV and 15%). On the 26 reactions by which the slabs' methods were checked, the mean absolute error was 0.72 eV (21% of the mean size) in ωB97M-V, 0.85 (25%) in ωB97M(2) and 0.32 (9.4%) in CCSD(T). On the 3 that burn ligands, the mean absolute error was 1.68 eV (2.7% of the mean size) in ωB97M-V, 1.68 (2.7%) in ωB97M(2) and 0.32 (2.1%) in CCSD(T) (on the 1 that gave a value). No scored case had Rh or Ir. The double hybrid ωB97M(2) can break down on Ni and Co complexes: it gives 4.0 eV for Ni(CO)4 → Ni + 4 CO, over twice CCSD(T)'s 1.9. No scored case had Co.", "enthalpy_at_25_°C_eV": {"ωB97M-V": -0.92, "ωB97M(2)": 2.29}}}, "doses": [{"dose": "CoH(PF3)4", "sum": "CoH(PF3)4(g) + 2 Si* → CoSi2(s) + 4 PF3(g) + 1/2 H2(g)", "steps": [{"step": "CoH(PF3)4(g) → CoH(PF3)4*", "rev-vdW-DF2": [-0.54, 0.0, 3.6, 3.3, 2.8], "r²SCAN+rVV10": [-0.65, 0.0, 3.6, 3.6, 3.5], "optB88-vdW": [-0.75, 0.0, 3.6, 3.6, 3.5], "RPBE": [0.27, 0.27, -4.5, -3.8, -3.3]}, {"step": "CoH(PF3)4* → Co(PF3)4* + H*", "rev-vdW-DF2": [0.33, 0.55, 8.0, 8.8, 9.5], "r²SCAN+rVV10": [0.26, 0.59, 7.5, 8.5, 9.2], "optB88-vdW": [0.31, 0.54, 8.0, 8.9, 9.5], "RPBE": [0.83, 1.01, 3.1, 4.8, 6.0], "bonds_at_the_saddle": "Co–H 2.33 Å", "log10_prefactor": 13.6}, {"step": "Co(PF3)4* → Co(PF3)3* + PF3*", "rev-vdW-DF2": [-2.9, 0.36, 7.2, 7.9, 8.4], "r²SCAN+rVV10": [-3.31, 0.17, 9.3, 9.6, 9.8], "optB88-vdW": [-2.71, 0.45, 6.3, 7.1, 7.7], "RPBE": [-2.54, 0.93, 1.2, 2.9, 4.1], "bonds_at_the_saddle": "Co–P 2.22 Å", "log10_prefactor": 11.1}, {"step": "Co(PF3)3* → Co(PF3)2* + PF3*", "rev-vdW-DF2": [-0.24, 0.82, 3.9, 5.4, 6.5], "r²SCAN+rVV10": [-0.16, 1.01, 1.9, 3.8, 5.1], "optB88-vdW": [-0.28, 0.79, 4.3, 5.7, 6.8], "RPBE": [-0.44, 0.87, 3.4, 5.0, 6.2], "bonds_at_the_saddle": "Co–P 2.17 Å", "log10_prefactor": 12.7}, {"step": "Co(PF3)2* → Co(PF3)* + PF3*", "rev-vdW-DF2": [-1.62, 0.39, 9.0, 9.7, 10.2], "r²SCAN+rVV10": [-1.81, 0.46, 8.2, 9.0, 9.6], "optB88-vdW": [-1.46, 0.45, 8.3, 9.1, 9.7], "RPBE": [-1.59, 0.47, 8.0, 8.9, 9.5], "bonds_at_the_saddle": "Co–P 2.15 Å", "log10_prefactor": 13.1}, {"step": "Co(PF3)* → Co* + PF3*", "rev-vdW-DF2": [-0.19, 0.79, 4.2, 5.7, 6.7], "r²SCAN+rVV10": [-0.12, 0.9, 3.0, 4.7, 5.8], "optB88-vdW": [-0.24, 0.83, 3.8, 5.4, 6.4], "RPBE": [-0.26, 0.84, 3.7, 5.2, 6.3], "bonds_at_the_saddle": "Co–P 2.35 Å", "log10_prefactor": 12.6}, {"step": "PF3* → PF3(g)", "times": "4", "rev-vdW-DF2": [1.46, 1.46, 2.0, 4.5, 6.3], "r²SCAN+rVV10": [1.79, 1.79, -1.5, 1.6, 3.8], "optB88-vdW": [1.47, 1.47, 1.9, 4.4, 6.2], "RPBE": [0.94, 0.94, 7.6, 9.1, 10.1], "log10_prefactor": 17.3}, {"step": "2 H* → H2*", "times": "1/2", "rev-vdW-DF2": [0.13, 0.34, 10.7, 11.4, 11.8], "r²SCAN+rVV10": [0.29, 0.49, 9.2, 10.1, 10.7], "optB88-vdW": [0.09, 0.34, 10.7, 11.4, 11.8], "RPBE": [0.07, 0.31, 11.1, 11.7, 12.1], "bonds_at_the_saddle": "H–H 1.38 Å", "log10_prefactor": 14.4}, {"step": "H2* → H2(g)", "times": "1/2", "rev-vdW-DF2": [0.39, 0.39, 11.3, 11.8, 12.2], "r²SCAN+rVV10": [0.52, 0.52, 9.9, 10.7, 11.2], "optB88-vdW": [0.36, 0.36, 11.6, 12.1, 12.4], "RPBE": [0.22, 0.22, 13.0, 13.1, 13.1], "log10_prefactor": 15.3}, {"step": "Co* → Co(s)", "reaction_energy_eV": {"rev-vdW-DF2": 1.18, "r²SCAN+rVV10": 1.08, "optB88-vdW": 1.07, "RPBE": 1.26}}, {"step": "1/2 Co(s) + Si* → 1/2 CoSi2(s)", "times": "2", "reaction_energy_eV": {"rev-vdW-DF2": -0.68, "r²SCAN+rVV10": -0.55, "optB88-vdW": -0.61, "RPBE": -0.56}}]}, {"dose": "SiH4", "sum": "2 SiH4(g) → 4 H2(g) + 2 Si*", "steps": [{"step": "SiH4(g) → SiH3* + H*", "times": "2", "note": "No minimum was found for SiH4*, whose pieces stand for it.", "rev-vdW-DF2": [-1.28, 0.0, 5.2, 5.1, 5.1], "r²SCAN+rVV10": [-1.64, 0.0, 5.2, 5.1, 5.1], "optB88-vdW": [-1.17, 0.0, 5.2, 5.1, 5.1], "RPBE": [-0.72, 0.0, 5.2, 5.1, 5.1]}, {"step": "SiH3* → SiH2* + H*", "times": "2", "rev-vdW-DF2": [0.03, 0.17, 11.9, 12.2, 12.4], "r²SCAN+rVV10": [-0.13, 0.16, 12.1, 12.3, 12.5], "optB88-vdW": [0.15, 0.2, 11.6, 11.9, 12.2], "RPBE": [0.06, 0.19, 11.7, 12.0, 12.3], "bonds_at_the_saddle": "Si–H 2.33 Å", "log10_prefactor": 13.7}, {"step": "SiH2* → SiH* + H*", "times": "2", "rev-vdW-DF2": [-0.36, 0.02, 12.9, 12.9, 12.9], "r²SCAN+rVV10": [-0.53, 0.0, 13.0, 13.1, 13.1], "optB88-vdW": [-0.28, 0.09, 12.2, 12.3, 12.4], "RPBE": [-0.4, 0.0, 13.0, 13.1, 13.1], "bonds_at_the_saddle": "Si–H 2.02 Å", "log10_prefactor": 13.1}, {"step": "SiH* → Si* + H*", "times": "2", "rev-vdW-DF2": [0.36, 0.63, 7.0, 8.1, 8.9], "r²SCAN+rVV10": [0.41, 0.77, 5.5, 6.9, 7.9], "optB88-vdW": [0.27, 0.56, 7.8, 8.8, 9.5], "RPBE": [0.41, 0.68, 6.4, 7.7, 8.5], "bonds_at_the_saddle": "Si–H 2.20 Å", "log10_prefactor": 13.7}, {"step": "2 H* → H2*", "times": "4", "values": "as above"}, {"step": "H2* → H2(g)", "times": "4", "values": "as above"}]}]}, "competing_reactions": {"fastest_steps_of_each_reactant_and_ligand": {"CoH(PF3)4*": [{"step": "CoH(PF3)4* → CoH(PF3)4(g)", "rev-vdW-DF2": [0.54, 0.54, 12.5, 13.1, 13.1], "r²SCAN+rVV10": [0.65, 0.65, 11.3, 12.4, 13.0], "optB88-vdW": [0.75, 0.75, 10.3, 11.5, 12.3], "RPBE": [-0.27, 0.0, 13.0, 13.1, 13.1], "log10_prefactor": 17.9}, {"step": "CoH(PF3)4* → Co(PF3)4* + H*", "values": "as above"}, {"step": "CoH(PF3)4* + H* → Co(PF3)4* + H2*", "rev-vdW-DF2": [0.46, 0.67, 7.2, 8.3, 9.2], "r²SCAN+rVV10": [0.55, 0.9, 4.6, 6.2, 7.4], "optB88-vdW": [0.4, 0.65, 7.4, 8.5, 9.3], "RPBE": [0.9, 0.9, 3.5, 5.3, 6.6], "bonds_at_the_saddle": "Co–H 2.30 Å, H–H 0.91 Å", "log10_prefactor": 14.2}], "H2*": [{"step": "H2* → 2 H*", "rev-vdW-DF2": [-0.13, 0.21, 12.0, 12.3, 12.5], "r²SCAN+rVV10": [-0.29, 0.2, 12.2, 12.5, 12.7], "optB88-vdW": [-0.09, 0.25, 11.7, 12.0, 12.3], "RPBE": [-0.07, 0.24, 11.8, 12.1, 12.3], "bonds_at_the_saddle": "H–H 1.38 Å", "log10_prefactor": 14.2}, {"step": "H2* → H2(g)", "values": "as above"}], "PF3*": [{"step": "PF3* → PF2* + F*", "rev-vdW-DF2": [0.03, 0.87, 3.6, 5.1, 6.3], "r²SCAN+rVV10": [0.01, 0.93, 3.0, 4.7, 5.9], "optB88-vdW": [0.02, 0.89, 3.4, 5.0, 6.1], "RPBE": [0.13, 0.99, 2.3, 4.1, 5.4], "bonds_at_the_saddle": "P–F 2.02 Å", "log10_prefactor": 12.8}, {"step": "PF3* → PF3(g)", "values": "as above"}]}, "the_precursor_alone": {"about": "One dose and purge of the precursor on the clean face at 400 °C, in rev-vdW-DF2's simulation.", "gases_given_off_less_taken_up_per_nm2": {"SiF2(g)": 1.4, "PF3(g)": 1.3, "CoH(PF3)4(g)": -0.56, "H2(g)": 0.28}, "left_on_each_nm2": {"Si*": 6.2, "Co*": 3.9, "P*": 0.97, "SiF*": 0.2}, "one_of_its_routes": "CoH(PF3)4(g) → Co* + 4 PF3(g) + 1/2 H2(g)", "steps": [{"step": "CoH(PF3)4(g) → CoH(PF3)4*", "values": "as above"}, {"step": "CoH(PF3)4* → Co(PF3)4* + H*", "values": "as above"}, {"step": "Co(PF3)4* → Co(PF3)3* + PF3*", "values": "as above"}, {"step": "Co(PF3)3* → Co(PF3)2* + PF3*", "values": "as above"}, {"step": "Co(PF3)2* → Co(PF3)* + PF3*", "values": "as above"}, {"step": "Co(PF3)* → Co* + PF3*", "values": "as above"}, {"step": "PF3* → PF3(g)", "times": "4", "values": "as above"}, {"step": "2 H* → H2*", "times": "1/2", "values": "as above"}, {"step": "H2* → H2(g)", "times": "1/2", "values": "as above"}]}, "by_thermodynamics": {"about": "Each reactant's most favourable overall reaction by itself or with the film, whatever its rate, among the calculated solids and this network's gases, by rev-vdW-DF2's free energy at 300 °C.", "CoH(PF3)4": {"reaction": "2 CoSi2(s) + CoH(PF3)4(g) → 2 CoP2(s) + CoSi(s) + 3 SiF4(g) + 1/2 H2(g)", "electronic energy, and free energy at 200, 300 and 400 °C with each gas at 1 bar, in eV": {"rev-vdW-DF2": [-9.94, -11.48, -11.77, -12.06], "r²SCAN+rVV10": [-9.91, -11.46, -11.75, -12.03], "optB88-vdW": [-10.19, -11.74, -12.03, -12.31], "RPBE": [-9.32, -10.87, -11.16, -11.44]}, "agreement": "The functionals agree on the sign at 300 °C, where they differ by up to 0.87 eV, or 7% of its mean size."}, "SiH4": {"reaction": "SiH4(g) → Si(s) + 2 H2(g)", "electronic energy, and free energy at 200, 300 and 400 °C with each gas at 1 bar, in eV": {"rev-vdW-DF2": [-0.24, -0.74, -0.84, -0.94], "r²SCAN+rVV10": [-0.18, -0.69, -0.78, -0.88], "optB88-vdW": [-0.2, -0.7, -0.8, -0.9], "RPBE": [0.0, -0.51, -0.6, -0.7]}, "agreement": "The functionals agree on the sign at 300 °C, where they differ by up to 0.24 eV, or 32% of its mean size."}, "H2": "none"}, "decomposition_in_the_gas": {"method": "Single points in Gaussian bases in our DFT code, on PBE0-D3(BJ) structures, for the single steps that a search with the learned potential OrbMol-v2 found likeliest. Saddles have transition-state theory's rates, and bonds that break without one a ceiling, from rejoining at every collision. The rates are for 10 Pa of the vapour in 100 Pa of N2, and are forward ones alone, so less is lost where the products rejoin. Surfaces, chains and routes of several steps aren't counted, and can be far faster. Against 5 measured rates of silanes' and aluminium alkyls' eliminations at high pressure, the rates were off by a mean factor of 18.1 in ωB97M-V, 19.8 in PBE0-D3(BJ) and 86.0 in r²SCAN-D4. As free-energy barriers, in ωB97M-V, 8 differences between them of over 0.2 eV (0.68 on average) were 29% off, and 100% had the right sign. So ωB97M-V missed our pass mark (tenfold, with differences under 50% off and 85% right in sign). No transition metal's rate was checked, nor the slowing at low pressure. These rates aren't in the simulation.", "CoH(PF3)4": {"fastest_at_400_°C": "CoH(PF3)4 → CoH(PF3)3 + PF3", "log10 of a ceiling on the calculated channels' forward rate per second at 200, 300 and 400 °C": {"ωB97M-V": [-0.3, 3.3, 5.7], "PBE0-D3(BJ)": [-1.5, 2.3, 5.0], "r²SCAN-D4": [-3.6, 0.6, 3.5], "ωB97M(2)": [-6.0, -1.4, 1.8], "CCSD(T)": [-2.4, 1.6, 4.3]}}, "SiH4": {"fastest_at_400_°C": "SiH4 → SiH2 + H2", "doubts": ["This molecule is one of the check's. At 837 °C and high pressure, ωB97M-V's rate for single molecules is 7.4 times too slow."], "log10 of the calculated channels' forward rate per second at 200, 300 and 400 °C": {"ωB97M-V": [-13.9, -9.4, -6.3], "PBE0-D3(BJ)": [-14.8, -10.2, -6.9], "r²SCAN-D4": [-15.2, -10.5, -7.2], "ωB97M(2)": [-14.9, -10.2, -7.0], "CCSD(T)": [-14.4, -9.8, -6.7]}}, "H2": {"fastest_at_400_°C": "H2 → 2 H", "log10 of a ceiling on the calculated channels' forward rate per second at 200, 300 and 400 °C": {"ωB97M-V": [-39.8, -31.6, -25.8], "PBE0-D3(BJ)": [-38.0, -30.1, -24.5], "r²SCAN-D4": [-39.4, -31.3, -25.6], "ωB97M(2)": [-39.8, -31.6, -25.8], "CCSD(T)": [-40.2, -31.9, -26.1]}}}}, "simulated_growth": {"about": "Simulated every 25 °C. Growth is the metal's atoms a nm² in the last cycle, and counts from 0.15. It's unlimited, as in chemical vapour deposition, if it's over 30 or if a dose of the precursor by itself still deposits over a quarter as much after 200 to 1,900 s of it, on the shared steps, which lack any traps or routes that this cycle's add. That deposit may then still be changing, by tenfold or more. What one reactant deposits otherwise is named at about that share, and etching is a net loss of the metal. Such rates assume an endless supply of gas. Self-limited growth needn't be saturated, since the cycle may clear the residues that stop a reactant by itself. A window is where growth is self-limited, the metal's share of the deposit is within 9 at.% of the film's, the precursor doesn't go on depositing with its residues, and no foreign solid is named. One is named only if it's favoured at the end of every dose (in unlimited growth, of the precursor's), among the elements and the incomplete set of compounds, nearly all binary, that were calculated. The face also has to hold over one atom a nm² of each of its foreign elements, even if only in whole ligands, so a solid may be favoured within a window too. Of several, the one that gains most for each of its atoms is named, though another may be more stable. All four functionals put every checked deposition from a halide, a carbonyl or RuO4 too far uphill, by about half of its enthalpy's mean size, so a lack of growth, or etching, may be false even where they agree.", "doubt": "Any metal from the precursor by itself grows at this compound face's rates, though it would soon cover the face, so such growth may be false. ", "rev-vdW-DF2": {"outcomes": {"50 to 650 °C": "no growth of CoSi2"}, "°C": [100, 150, 200, 250, 300, 350, 400], "Co in a cycle": [0.0067, 0, 0, 0, 0.0069, 0.011, 0.015], "Si in a cycle": [0.013, 0, 0.0056, 0.0089, 0.014, 0.021, 0.03], "Co from the precursor alone": [0, 0, 0, 0.006, 0.0071, 0.0062, 0.011], "still_changing_in_the_last_cycle": "100 and 425 to 650 °C", "at_400_°C_where_the_cycles_give_no_growth": {"left_on_each_nm2": {"Si*": 15, "P*": 2.8}, "most_limiting_step": "CoH(PF3)4* → Co(PF3)4* + H*, in the dose and purge of CoH(PF3)4. Its barrier on the bare face is 0.55 eV. Made ten times faster both ways, it raises the growth a few cycles later from 0.015 to 0.12, the most of 15 tried that pile up no residue. Over the last 20 of 200 more cycles the mean growth is 0.039 with that haste, and 0.0097 without."}}, "r²SCAN+rVV10": {"outcomes": {"50 to 125 °C": "no growth of CoSi2, with solid SiP favoured", "150 to 175 °C": "no growth of CoSi2", "200 to 550 °C": "no growth of CoSi2, with solid SiP favoured", "575 to 650 °C": "no growth of CoSi2"}, "°C": [100, 150, 200, 250, 300, 350, 400], "Co in a cycle": [0, 0, 0, 0, 0, 0, 0], "Si in a cycle": [0, 0, 0, 0, 0, 0, 0], "Co from the precursor alone": [0.017, 0, 0, 0, 0, 0, 0], "still_changing_in_the_last_cycle": "75 °C", "at_400_°C_where_the_cycles_give_no_growth": {"left_on_each_nm2": {"Si*": 15, "P*": 2.6}, "most_limiting_step": "PH3* → PH3(g), in the dose and purge of H2. Its barrier on the bare face is 1.53 eV. Made ten times faster both ways, it raises the growth a few cycles later from 0.0011 to 0.0017, the most of 18 tried that pile up no residue. Over the last 20 of 200 more cycles the mean growth is 0.0021 with that haste, and 0.0011 without."}}, "optB88-vdW": {"outcomes": {"50 to 300 °C": "no growth of CoSi2, with solid SiP favoured", "325 to 500 °C": "no growth of CoSi2", "525 to 625 °C": "self-limited growth", "650 °C": "self-limited growth; the precursor by itself deposits more if its residues can form Co2P"}, "°C": [100, 150, 200, 250, 300, 350, 400], "Co in a cycle": [0, 0, 0, 0.0059, 0.012, 0.025, 0.06], "Si in a cycle": [0, 0, 0.0057, 0.012, 0.025, 0.05, 0.12], "Co from the precursor alone": [0, 0, 0, 0.0063, 0.016, 0.029, 0.028], "still_changing_in_the_last_cycle": "50 and 300 to 650 °C", "earlier_cycles_that_did_grow_where_the_last_doesn't,_if_ten_or_more": {"275 °C": 10, "300 °C": 13, "325 °C": 16, "350 °C": 22, "375 °C": 27, "400 °C": 35}, "at_400_°C_where_the_cycles_give_no_growth": {"left_on_each_nm2": {"Si*": 15, "P*": 5.0}, "most_limiting_step": "CoH(PF3)4* → Co(PF3)4* + H*, in the dose and purge of CoH(PF3)4. Its barrier on the bare face is 0.54 eV. Made ten times faster both ways, it raises the growth a few cycles later from 0.055 to 0.18, the most of 17 tried that pile up no residue. Over the last 20 of 200 more cycles the mean growth is 0.13 with that haste, and 0.042 without."}}, "RPBE": {"outcomes": {"50 to 650 °C": "no growth of CoSi2"}, "°C": [100, 150, 200, 250, 300, 350, 400], "Co in a cycle": [0, 0, 0, 0, 0, 0, 0], "Si in a cycle": [0.006, 0, 0, 0, 0, 0, 0], "Co from the precursor alone": [0, 0, 0, 0, 0, 0, "etches all within reach"], "still_changing_in_the_last_cycle": "100 to 125 °C", "at_400_°C_where_the_cycles_give_no_growth": {"left_on_each_nm2": {"Si*": 15}}}, "rev-vdW-DF2, if every adsorbate crowds every other": {"50 to 650 °C": "no growth of CoSi2"}}, "one_simulated_cycle": {"about": "Cycle 100 of rev-vdW-DF2's simulation at 400 °C, on each nm². Only the largest amounts are given.", "doses": [{"dose": "CoH(PF3)4", "gases_given_off_less_taken_up": {"PF3(g)": 0.056, "CoH(PF3)4(g)": -0.015, "H2(g)": 0.0076, "SiF2(g)": 0.0068}, "left_after_its_purge": {"Si*": 15, "P*": 2.8}, "change_in_solids": {}}, {"dose": "SiH4", "gases_given_off_less_taken_up": {"H2(g)": 0.074, "SiH4(g)": -0.037}, "left_after_its_purge": {"Si*": 15, "P*": 2.8}, "change_in_solids": {}}, {"dose": "H2", "gases_given_off_less_taken_up": {}, "left_after_its_purge": {"Si*": 15, "P*": 2.8}, "change_in_solids": {}}]}, "simulated_window_up_to_400_°C": {"rev-vdW-DF2": "none", "r²SCAN+rVV10": "none", "optB88-vdW": "none", "RPBE": "none", "agreement": "No functional has one.", "rev-vdW-DF2, if every adsorbate crowds every other": "none"}}